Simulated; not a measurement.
{"formula": "MoWB", "space_group": "I4/mcm", "property": "random alloy", "of": {"alloy": "(Mo1-xWx)2B", "x": 0.5}, "method": {"name": "r²SCAN on a special quasirandom cell of 48 atoms, at 0 K and without the entropy of mixing", "program": "The DFT code, and icet 4.0 for the arrangement", "known_error": "We have no test on such alloys, and in our tests on eight alloys of two metals, the mixing energy missed the measured or fitted one by 17 meV per atom on average, and by 48 in Cu–Au."}, "notes": ["Neither end member was found to have moments, and the cell was calculated without spin.", "The formation energy is relative to bcc W, bcc Mo and α-rhombohedral B."], "caution": "Some of these results are doubtful; see the notes after them.", "values": {"mixing_energy_meV_per_atom": -8.5, "interaction_parameter_eV_per_shared_site": -0.051, "formation_energy_eV_per_atom": -0.305, "density_g_per_cm3": 13.17, "volume_Å3_per_atom": 12.21, "volume_above_vegards_law_percent": 0.1}, "structure": {"cell": {"a": 5.563, "c": 4.736}, "sites": [[{"Mo": 0.5, "W": 0.5}, "8h", 0.1706, 0.6706, 0], ["B", "4a", 0, 0, 0.25]], "relaxed_in": "r²SCAN", "starting_structure": "one between the relaxed Mo2B and W2B, both begun in the structure of Mo2B, which is a measured one from the Crystallography Open Database"}, "ground_state": {"method": "r²SCAN", "program": "dft", "energy_above_hull_meV_per_atom": 45}, "notes_on_the_results": {"notes": ["The cell didn't keep the structure that is given, since the atoms of one kind of site moved 0.17 Å together, so its values are those of a distorted form.", "By a learned potential, Mo2B would distort in this structure and gain 10 meV per atom. Its energy and volume leave that out, while the alloy's cell was free to distort, so the mixing energy may be too low, and the departure from Vegard's law may be the distortion's.", "Among measured and predicted phases the hull is of MoB (I4_1/amd) and W, and lies 54 meV per atom below the end members in this structure, from which the mixing energy is taken.", "The mixing energy takes the end members on the cell's own k-points, and would be −8.3 meV per atom with them on their usual meshes. In our tests on small cells of metals, the k-points left errors of up to 4 meV per atom in the mixing energy.", "The structure is the supercell's average, in Mo2B's symmetry, and the atoms lie up to 0.17 Å from its sites. A learned potential took the relaxation's first steps, and DFT finished it.", "Another structure of this formula, one from the Materials Project in space group Fmmm, lies 3 meV per atom above the crystal, which counts as a tie, and has nearly the same volume."]}, "run_times": {"this_property": ["r²SCAN single point, 11 runs: from 4 s (6 atoms, 8×8×8 k-mesh, light settings) to 12 s (12 atoms, 256 k-points, spin-polarised, light settings) on 4 vCPUs (AMD EPYC), summing to 82 s.", "r²SCAN relaxation (6 atoms, 8×8×8 k-mesh, 5 steps): 7 s on 4 vCPUs (AMD EPYC).", "r²SCAN relaxation (6 atoms, 11×11×11 k-mesh, 4 steps): 6 s on 16 vCPUs (AMD EPYC).", "r²SCAN single point with band energies (6 atoms, 9×9×9 k-mesh, bands at 248 k-points): 8 s on 4 vCPUs (AMD EPYC).", "The learned potential PET-MAD, first guess at the structure, which DFT may not use (6 atoms): 11 s on 4 vCPUs (AMD EPYC).", "r²SCAN single point, 7 runs (6 atoms): from 6 s (5×5×5 k-mesh, spin-polarised) to 14 s (12×12×12 k-mesh) on 4 vCPUs, summing to 67 s.", "r²SCAN single point (48 atoms, 6×6×6 k-mesh): 2.7 min on 16 vCPUs (Intel Xeon).", "r²SCAN relaxation (6 atoms, 8×8×8 k-mesh, 7 steps): 14 s on 4 vCPUs (Intel Xeon).", "r²SCAN relaxation, 2 runs (5 steps): 8 s (6 atoms, 11×11×11 k-mesh) and 2.6 min (48 atoms, 4×4×4 k-mesh) on 16 vCPUs (Intel Xeon).", "r²SCAN single point with band energies (6 atoms, 576 k-points, bands at 248 k-points): 17 s on 4 vCPUs (Intel Xeon).", "The learned potential PET-MAD, relaxations of the shaken end members, with the choice of their supercell (48 atoms): 2.2 min on 4 vCPUs (AMD EPYC).", "icet and the learned potential PET-MAD, search for a special quasirandom structure, and its relaxation to start DFT from (48 atoms): 26 s on 4 vCPUs (Intel Xeon).", "Together these used 1.9 vCPU-hours.", "Its runs, timed or not, include those on its pure end members."]}}